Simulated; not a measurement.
{"formula": "NdAuSn", "space_group": "P6_3/mmc", "property": "surface energy and work function", "of": {"face": "(2 1 -3 0)", "termination": "half a plane of Nd, with AuSn at 0.51 Å beneath it as cut"}, "method": {"name": "r²SCAN on a slab", "program": "our DFT code", "known_error": "In our r²SCAN tests, work functions were 0.2 eV too low on average and up to 0.7 (37 faces of 16 crystals), and five elements' mean surface energies within 21% of measurement; compounds' are untested."}, "notes": ["The surface stress is rough: in our test on one face of a metal, it went from 0.8 to 1.9 N/m with the mesh and the thickness.", "The cut leaves half of one plane on each side, and a face that ends in a whole plane can have very different values.", "The cut breaks 14.0 Nd–Au (3.37 Å), 14.0 Nd–Sn (3.37 Å) and 6.0 Au–Sn (2.70 Å) bonds per nm², for the two new faces together.", "The slab is bare and stoichiometric. A learned potential (PET-OMat) chose its cut and starting positions, from which r²SCAN relaxed it, with its middle held. A reconstruction may have been missed, and no other thickness was tried.", "The values leave out spin–orbit coupling.", "The remaining notes are on the crystal's structure and ground state.", "A real form can lie above another if it is made at high pressure or temperature. DFT can also misrank two forms, as r²SCAN puts rutile above anatase, and hcp Co above bcc.", "Nd is calculated as trivalent, with its 4f electrons held in the core, so their moment and levels are left out. Its PAW file is pslibrary's, regenerated with an added f projector that was set by agreement with VASP.", "The ground state's values with spin–orbit coupling are our DFT code's without it, plus the changes that VASP finds in r²SCAN, since our DFT code can't add it with our PAW files that hold 4f electrons in the core."], "caution": "Some of these results are doubtful; see the notes after them.", "values": {"surface_energy_J_per_m2": null, "work_function_eV": 3.45, "tensile_surface_stress_averaged_over_directions_N_per_m": 1.1, "outer_atoms_move_out_from_slab_middle_A": {"Nd": -0.33}}, "structure": {"cell": {"a": 4.682, "c": 8.071}, "sites": [["Nd", "2a", 0, 0, 0], ["Au", "2c", "1/3", "2/3", 0.25], ["Sn", "2d", "1/3", "2/3", 0.75]], "relaxed_in": "r²SCAN", "starting_structure": "a calculated one from the Materials Project", "slab": {"atoms": 42, "thickness_A": 10.7, "surface_cell": {"a": 8.07, "b": 12.39, "gamma": 90.0}}}, "ground_state": {"method": "r²SCAN", "program": "our DFT code", "energy_above_hull_meV_per_atom": 75, "magnetic_order_without_4f_moments": "none"}, "notes_on_the_results": {"notes": ["Relaxed in a learned potential, the crystal would itself distort in this face's cell. That may have lowered the surface energy by up to 0.12 J/m², so it isn't given as a value. The slab's free planes may have distorted too, so its other values are less sure.", "Relaxing forms new Au–Sn bonds of 2.84 Å in place of severed ones.", "Another cut of this face gives 1.19 J/m².", "The remaining notes are on the crystal's structure and ground state.", "The crystal lies 75 meV per atom above another structure of this formula, one built by analogy with a form of SmAuSn, in space group F-43m."]}, "run_times": {"this_property": ["The learned potential PET-OMat, first guess at the structure, which DFT may not use (6 atoms): 16 s on 4 vCPUs (Intel Xeon).", "The learned potential PET-OMat, screening and relaxations of candidate slabs, 2 runs (at most 112 atoms): 5.4 min (1 face) and 5.9 min (13 faces) on 16 vCPUs (AMD EPYC).", "Our DFT code, r²SCAN relaxation in a fixed cell, 2 runs (42 atoms, 15 k-points, cell with vacuum): 1.7 min (6 steps) and 2.2 min (7 steps) on 16 vCPUs (Intel Xeon).", "Our DFT code, r²SCAN single point, 3 runs: from 72 s (6 atoms, 1,505 k-points) to 3.0 min (42 atoms, 35 k-points, cell with vacuum) on 16 vCPUs (Intel Xeon), summing to 6.6 min.", "Together these used 5.8 vCPU-hours.", "These runs were for 2 cuts of its faces together."]}}